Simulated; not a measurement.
{"step": "Ta(CH3CH(CH2)CH3)(CH3)3Cl* → Ta(CH3C(CH2)CH3)(CH3)3Cl* + H*", "abbreviations": {"CH3CH(CH2)CH3": "isobutyl, C4H9"}, "face": "Al₃Ta(110)", "about": "Part of a network of reactions for the thermal atomic layer deposition of Al3Ta on itself. The slab was cut from the crystal at rev-vdW-DF2's lattice (a = 3.846, c = 8.550 Å), and is 8.1 Å thick, with its lowest 57% of atoms held and Al outermost. In rev-vdW-DF2 it had the lowest surface energy of 23 endings of 9 low-index faces that aren't polar, each in its smallest cell, at chemical potentials midway between those of the film's equilibria with its two neighbouring solids. In rev-vdW-DF2's tests of this slab with Cl, CO and an adatom, a finer k-mesh than the energies' moved an energy of adsorption by up to 0.01 eV (0.7%), a wider cell (where the site was the same) by 0.01 eV (0.6%), and more held layers by 0.04 eV (2.3%), where the percentages are of those energies' mean size.", "method": "Plane-wave PAW DFT in our DFT code. rev-vdW-DF2 made the structures and vibrations, from starts that learned potentials proposed, and r²SCAN+rVV10, optB88-vdW and RPBE are single points on those structures. optB88-vdW is close kin to rev-vdW-DF2, so their agreement shows little, and RPBE has no dispersion, so it binds large fragments too weakly. A star marks what is adsorbed. Each fragment is alone in its cell on a clean face, where a film that grows is crowded and rough. Energies are electronic, with no zero-point energy unless they say so. The slab is Al66Ta18, with its lowest 48 atoms held, in a cell of 1.40 nm² by 27.5 Å, with a dipole correction. Its k-mesh is 2×2 shifted for structures and 3×3 for energies, which are extrapolated from a Gaussian smearing of 0.2 eV. Each energy had a search for lower electronic states. rev-vdW-DF2's also tested for a magnet, and the other methods have spin only where it found one. Wavenumbers are with the slab held still, so by the reduced mass the stretch of a bond to one of its atoms is too low, by up to about half where that atom is much the lighter. Reactants and products are each at their lowest found, and apart, from runs that aren't among those timed here. Atoms count as bonded within 1.22 times the sum of their covalent radii plus 0.1 Å, and hollows of different stacking aren't told apart.", "search": "The learned potential PET-MAD began 18 scans and 40 guesses with the bonds half made, and refined the lowest, which it also tried at 24 other places. Another learned potential climbed from 32 copies of the lowest tops. DFT tried 4 of the lowest paths, and a lower one may exist. Moves between sites and conformers are taken to be faster than the step. One calculator jumped between all these structures, which is the likely cause of any warning on its trajectory's energy.", "known_errors": ["Against 15 barriers of small molecules on Ru, Rh, Ir and NiAl, derived from measurements (three are those of functionals that match molecular beams, one of them RPBE), the mean absolute error was 0.41 eV (46% of the mean size) in rev-vdW-DF2, 0.50 (55%) in r²SCAN+rVV10, 0.35 (39%) in optB88-vdW and 0.16 (18%) in RPBE. On average rev-vdW-DF2 put the 7 from the gas 0.56 eV (77%) too low, the 5 splittings on the surface 0.29 eV (31%) too low and the 3 recombinations 0.28 eV (22%) too high. In rev-vdW-DF2, 29 differences between them of over 0.2 eV (0.87 on average) were 58% off, and 86% had the right sign. So rev-vdW-DF2 missed our pass mark (0.2 eV and 25%, with differences under 50% off and 85% right in sign). RPBE met it. Trends between faces are barely tested. No measured case had a halogen, a precursor or a large ligand, or was on Mo or a silicide.", "In all 26 whole reactions that were checked against tabulated enthalpies (of metal halides, carbonyls and RuO₄), all four methods put the way from the gaseous precursor to the film too far uphill, by a mean 1.6 to 1.9 eV a molecule (47% to 57% of the mean size). Their spread doesn't show this error, and how it's shared among the steps is unknown.", "A random 162 steps were searched again on PET-MAD alone, about three times as hard and from another seed. In rev-vdW-DF2 its top was over 0.1 eV lower (about 14% of a typical barrier) in 24, and that much higher in 11. Only 10 of the lower ones were converged saddles that lead to the products, and those were at most 0.5 eV lower.", "As a test of the program alone, VASP made r²SCAN+rVV10 single points on the same structures for 1099 steps of smaller fragments without spin. Its barriers differed from our DFT code's by a mean 0.004 eV (0.6% of their mean size), and by at most 0.03."], "outcome": "The top is a saddle that was converged on DFT's forces, with a negative curvature along its mode. DFT relaxations from its two sides gave the structures before and after it. Those could stop at 0.05 eV/Å, so either may be a shelf and no true minimum.", "top_above_the_reactants_eV": {"rev-vdW-DF2": 1.02, "r²SCAN+rVV10": 1.05, "optB88-vdW": 1.04, "RPBE": 1.15, "range": "0.13 eV, 12% of their mean size (0.03 eV without RPBE)"}, "reaction_energy_eV": {"rev-vdW-DF2": 0.76, "r²SCAN+rVV10": 0.83, "optB88-vdW": 0.74, "RPBE": 0.83, "range": "0.09 eV, 11% of their mean size (0.09 eV without RPBE)", "signs": "agree"}, "rates": {"about": "By transition-state theory, at kT/h over the highest in free energy of the top and the two sides, with no tunnelling, diffusion or count of equivalent paths. Where two fragments meet, a constant is per site, and is to be multiplied by both coverages. The adsorbate's atoms vibrate harmonically on a rigid slab, with imaginary modes and those under 50 cm⁻¹ raised to that, which understates the entropy of what is loosely bound.", "°C": [200, 300, 400], "forward": {"rev-vdW-DF2_zero_point_change_to_the_top_eV": -0.14, "rev-vdW-DF2_prefactor_over_the_top_at_300_°C_per_s": "9.0e+12", "log10_rate_constant_per_s": {"rev-vdW-DF2": [3.5, 5.2, 6.4], "r²SCAN+rVV10": [3.1, 4.9, 6.2], "optB88-vdW": [3.2, 5.0, 6.3], "RPBE": [2.1, 4.1, 5.4], "range": [1.4, 1.1, 1.0], "range_without_RPBE": [0.4, 0.3, 0.2]}}, "backward": {"rev-vdW-DF2_zero_point_change_to_the_top_eV": 0.08, "rev-vdW-DF2_prefactor_over_the_top_at_300_°C_per_s": "9.9e+12", "log10_rate_constant_per_s": {"rev-vdW-DF2": [9.5, 10.1, 10.6], "r²SCAN+rVV10": [9.8, 10.4, 10.8], "optB88-vdW": [9.0, 9.7, 10.2], "RPBE": [8.8, 9.5, 10.0], "range": [1.0, 0.9, 0.8], "range_without_RPBE": [0.8, 0.7, 0.6]}}}, "in_rev-vdW-DF2": {"apart": {"Ta(CH3CH(CH2)CH3)(CH3)3Cl*": "Ta to 4 Al and 1 Ta; C to 1 Al (×2); Cl to 1 Al", "Ta(CH3C(CH2)CH3)(CH3)3Cl*": "Ta to 5 Al; C to 1 Al (×4); H to 1 Al (×2); Cl to 1 Al", "H*": "H to 2 Al"}, "along_the_path": {"before": {"eV_against_the_top_on_the_structures_mesh": -0.82, "parting_C5–H6_Å": 1.11, "bonded": "Ta to 4 Al and 1 Ta; C to 1 Al (×2); Cl to 2 Al"}, "top": {"eV_against_the_top_on_the_structures_mesh": 0.0, "parting_C5–H6_Å": 1.56, "bonded": "Ta to 4 Al and 1 Ta; C to 1 Al (×2); H to 1 Al; Cl to 1 Al"}, "after": {"eV_against_the_top_on_the_structures_mesh": -0.96, "parting_C5–H6_Å": 3.19, "bonded": "Ta to 4 Al and 1 Ta; H to 1 Al; C to 1 Al (×2); Cl to 1 Al"}}, "at_the_top": {"bonds_to_the_slab_Å": {"Ta1–Ta(s)": [2.93], "Ta1–Al(s)": [2.93, 3.06, 3.13, 3.18], "C19–Al(s)": [2.11], "C23–Al(s)": [2.22], "H25–Al(s)": [2.02], "Cl27–Al(s)": [2.28]}, "own_bonds_Å": {"Ta1–C2": 2.41, "Ta1–C5": 2.77, "C2–C5": 1.43, "Ta1–H6": 1.95, "C5–C7": 1.52, "C5–C11": 1.52, "Ta1–C15": 2.27, "Ta1–C19": 2.6, "Ta1–C23": 2.36, "Ta1–Cl27": 2.72}, "bader_charge_e": -1.52, "bader_charges_e": {"Ta1": 1.5, "C2": -0.24, "C5": -0.02, "C7": 0.03, "C11": 0.03, "C15": -0.39, "C19": -0.68, "C23": -0.62, "Cl27": -0.79}, "work_function_eV": {"clean": 4.01, "with_it": 3.56}, "d_band_centre_of_the_bonded_atoms_when_clean_eV": 0.47, "largest_move_of_a_slab_atom_Å": 0.21, "wavenumbers_cm-1": "687i 39 50 66 72 96 108 117 142 151 162 175 196 204 226 248 268 301 306 329 332 357 362 371 413 426 445 446 492 503 572 587 655 678 707 712 747 817 868 904 943 947 1012 1017 1075 1179 1186 1225 1226 1300 1351 1361 1368 1376 1387 1407 1411 1419 1422 1429 1438 1448 1465 1479 2785 2883 2908 2928 2933 2955 2963 2971 2980 2991 3001 3011 3014 3027 3079 3082 3099", "structure_Å": "Ta1 0.00 0.00 1.78; C2 0.56 -0.45 4.08; H3 -0.23 -1.10 4.46; H4 0.64 0.51 4.60; C5 1.76 -1.07 3.62; H6 1.63 -1.04 2.06; C7 3.11 -0.38 3.81; H8 3.04 0.69 3.99; H9 3.79 -0.57 2.96; H10 3.58 -0.82 4.70; C11 1.94 -2.57 3.79; H12 1.00 -3.12 3.90; H13 2.52 -2.72 4.71; H14 2.52 -3.02 2.96; C15 -2.12 -0.17 2.58; H16 -2.18 0.30 3.57; H17 -2.86 0.35 1.94; H18 -2.47 -1.20 2.70; C19 -1.05 2.32 2.28; H20 -0.68 1.79 3.18; H21 -2.12 2.49 2.50; H22 -0.52 3.29 2.26; C23 1.61 1.67 2.20; H24 2.65 1.34 2.12; H25 1.61 2.75 1.89; H26 1.39 1.81 3.26; Cl27 -0.55 -2.64 2.11; Ta(s) 0.08 -0.08 -1.15; Al(s) 1.51 -2.14 0.06; Al(s) -1.31 2.09 0.20; Al(s) -1.36 -2.27 0.02; Al(s) 1.47 2.02 0.01"}}, "notes": ["Past the top further bonds part, to give TaH(CH3)3Cl* + CH3C(CH2)CH3*, so the path doesn't end at the equation's products, and any backward rate follows only from detailed balance."], "run_times": ["a search for a fragment's poses with the learned potential PET-MAD (111 atoms): 960 s on 16 vCPUs (AMD EPYC).", "a search for a step's saddles with the learned potential PET-MAD (111 atoms): 3,368 s on 16 vCPUs (Intel Xeon).", "rev-vdW-DF2 search for a saddle and its ends in our DFT code, with the learned potential PET-MAD choosing the steps, 2 runs (111 atoms): 1,012 to 6,848 s each on 16 vCPUs (Intel Xeon).", "rev-vdW-DF2 relaxation of a slab in our DFT code (84 atoms): 35 s on 16 vCPUs (AMD EPYC).", "rev-vdW-DF2 single point on a slab in our DFT code, with a search for lower electronic states, 3 runs (84 to 111 atoms): 17 to 828 s each on 16 vCPUs (AMD EPYC, Intel Xeon).", "r²SCAN+rVV10 single point on a slab in our DFT code, with a search for lower electronic states, 2 runs (84 to 111 atoms): 101 to 170 s each on 16 vCPUs (AMD EPYC).", "optB88-vdW single point on a slab in our DFT code, with a search for lower electronic states, 2 runs (84 to 111 atoms): 38 to 48 s each on 16 vCPUs (AMD EPYC).", "RPBE single point on a slab in our DFT code, with a search for lower electronic states, 2 runs (84 to 111 atoms): 40 to 43 s each on 16 vCPUs (AMD EPYC).", "searches for saddles and their ends with a learned potential, and not DFT (111 atoms): 37 s on one shared H100.", "rev-vdW-DF2 force constants of an adsorbate by finite differences in our DFT code, 5 runs (111 atoms): 518 to 1,740 s each on 16 vCPUs (AMD EPYC, Intel Xeon)."]}